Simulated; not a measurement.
{"formula": "Pd3CuZn2", "space_group": "Cmmm", "property": "orbital make-up of the electronic states", "method": {"name": "r²SCAN, with Löwdin's projections of the states", "program": "our DFT code", "known_error": "In our tests on 61 crystals, our DFT code and VASP agreed within 0.05 eV on a centre and 1 point on a share nine times in ten, but another choice of orbitals often changes a share by 10 to 60% of itself, and typically moves a centre by 0.1 eV, or by 0.3 for an early metal's d and 0.7 for a metal's p."}, "notes": ["Our DFT code projects the states on free atoms' orbitals, made orthogonal by Löwdin's method, and our own script averages over energy, so counts and shares are approximate.", "A shell's centre is the mean energy of the middle 80% of its filled states, over all its element's atoms, and its marks are the means around their 10% and 90% points. Its count includes its share of the bonds, so a formally empty shell has one too.", "In our tests against measurement (in arXiv:1505.05245 and arXiv:2007.11150), r²SCAN put the d states of Zn and Cd 1.6 to 3.2 eV too high.", "Energies are from the Fermi level, and states are counted down to −12 eV, or −17 for Zn 3d. A shell may have gaps between its marks, so its centre is a mean and needn't be a level. Weight in a distant band can pull a mark far out, and the centre too.", "Densities of states are of both spins, and are converged to about 5%, except beside narrow peaks and in dips. Those at the Fermi level are averaged over about 0.1 eV, so beside a steep edge they take in its tail."], "caution": "Some of these results are doubtful; see the notes after them.", "values": {"filled_shells": {"Pd 4d": {"electrons_per_atom": 9.6, "centre_eV": -3.3, "lower_mark_eV": -5.4, "upper_mark_eV": -1.6}, "Cu 3d": {"electrons_per_atom": 9.8, "centre_eV": -2.4, "lower_mark_eV": -4.1, "upper_mark_eV": -1.4}, "Zn 3d": {"electrons_per_atom": 10.0, "centre_eV": -7.49, "lower_mark_eV": -7.8, "upper_mark_eV": -6.6}}, "states_at_the_fermi_level_per_eV_per_atom": 0.3, "mean_states_per_eV_per_atom_in_ranges_from_the_fermi_level": {"−1.5 to 0 eV": 0.51, "−0.3 to 0 eV": 0.22, "0 to 0.3 eV": 0.34, "0 to 1.5 eV": 0.31}, "shares_at_the_fermi_level_percent": {"Pd 4d": 33, "Cu 3d": 6, "Zn 3d": 1, "the rest": 60}, "states_at_the_fermi_level_per_eV_per_atom_of_its_element": {"Pd 4d": 0.2, "Cu 3d": 0.11, "Zn 3d": 0.006}}, "structure": {"cell": {"a": 4.28, "b": 12.834, "c": 5.957}, "sites": [["Pd", "4k", 0, 0, 0.2491], ["Pd", "8n", 0, 0.334, 0.25], ["Cu", "4i", 0, 0.1687, 0], ["Zn", "2b", 0.5, 0, 0], ["Zn", "2c", 0.5, 0, 0.5], ["Zn", "4j", 0, 0.167, 0.5]], "relaxed_in": "r²SCAN", "starting_structure": "a calculated one from the Alexandria database"}, "ground_state": {"method": "r²SCAN", "program": "our DFT code", "energy_above_hull_meV_per_atom": 7, "magnetic_order": "none"}, "notes_on_the_results": {"notes": ["Within 1.5 eV of the Fermi level the density of states, per eV and atom and averaged over about 0.1 eV, is highest (1.77) at the lower end of that range. Within 1.5 eV of the Fermi level it is lowest (0.15) at −0.45 eV.", "The rest of the states lies in shells that aren't named, such as most elements' outer s, or in no orbital, as between the atoms. At the Fermi level it is so large that the named shells are a poor description. Most metals' empty p shells aren't projected on, so their neighbours' counts and shares take in part of that weight."]}, "run_times": {"this_property": ["Our DFT code, r²SCAN single point with density of states (12 atoms, 486 k-points, 2,816-point k-mesh for the density of states): 93 s on 16 vCPUs (Intel Xeon)."]}}